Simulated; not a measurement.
{"formula": "Ca8Pd5Pt", "space_group": "I-4", "property": "Bader charges", "method": {"name": "r²SCAN, with Bader's analysis of the density", "program": "our DFT code", "known_error": "In our tests on over 100 crystals, our DFT code's and VASP's mean charges of an element differed by 0.01 e in the median, and by about 0.3 e at most, in perchlorates, where our DFT code's match a calculation with all the electrons."}, "notes": ["A Bader charge is not an oxidation state: in a salt it's usually smaller, and in an alloy it also counts how the atoms share the space.", "Our own script averages the atoms' charges, and gives any maximum of the density on a bond between two like atoms of a non-metal or metalloid to those atoms.", "Electrons between the atoms, as in an electride, count as an atom's unless the density has a maximum there.", "The values leave out spin–orbit coupling."], "values": {"mean_charges_e": {"Ca": 1.32, "Pd": -1.71, "Pt": -1.98}, "mean_basin_volumes_Å3": {"Ca": 14.7, "Pd": 37.0, "Pt": 38.8}}, "structure": {"cell": {"a": 8.818, "c": 8.789}, "sites": [["Ca", "8g", 0.0647, 0.3185, 0.9485], ["Ca", "8g", 0.0684, 0.1843, 0.3106], ["Pd", "2a", 0, 0, 0], ["Pd", "8g", 0.1217, 0.2505, 0.6308], ["Pt", "2c", 0, 0.5, 0.25]], "relaxed_in": "r²SCAN", "starting_structure": "a calculated one from the Alexandria database"}, "ground_state": {"method": "r²SCAN", "program": "our DFT code", "energy_above_hull_meV_per_atom": 59, "magnetic_order": "none"}, "run_times": {"this_property": ["Our DFT code, r²SCAN single point with Bader charges (14 atoms, 256 k-points): 14 s on 16 vCPUs (AMD EPYC)."]}}